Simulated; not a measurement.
{"formula": "Gd3AgO6", "space_group": "P-1", "property": "relaxed structure and formation energy", "method": {"name": "r²SCAN", "program": "dft", "known_error": "On oxides and halides in our tests, it missed measured formation enthalpies by 0.07 eV per atom and volumes by 1% on average. Its competing phases and elements may have used any of our builds. Put on one zero, their energies agreed within 0.13 meV per atom in nine of ten, but about one magnetic run in fifty ended in another state."}, "notes": ["A learned potential took the relaxation's first steps, and DFT finished it. No distortion of lower symmetry was looked for, except any that an order of spins or orbitals brings, so the crystal may be unstable against one.", "The hull is built from a list of measured and predicted phases of these elements, in the same method. Most of those were relaxed by a learned potential and then loosely by DFT, which in a few left the potential's cell as it was.", "In our tests the cohesive energies of 22 transition metals missed by 0.4 eV per atom on average, and a compound carries its elements' errors in proportion.", "A label such as Gd1 counts that element's sites, in the structure's order.", "The formation energy is relative to fcc Ag, ferromagnetic hcp Gd and O₂ molecules.", "Our list of phases has no other structure of this formula, so none was compared.", "Its gap is called direct or indirect in the zone of the magnetic cell, which is twice as large as the crystal's primitive cell and folds its bands.", "The gap in r²SCAN is typically 20 to 30% too narrow, by our tests.", "r²SCAN can choose the wrong magnetic order, or give one to a crystal that really has none."], "values": {"formation_energy_eV_per_atom": -2.857, "energy_above_hull_meV_per_atom": 0, "cohesive_energy_eV_per_atom": 6.05, "band_gap_eV": 1.19, "gap_is_direct": false, "least_direct_gap_eV": 1.47, "density_g_per_cm3": 7.99, "volume_Å3_per_atom": 14.04, "magnetic_order": "antiferromagnetic", "kind_of_order_is_decided_in_this_method": true, "net_moment_μB_per_formula_unit": 0.0, "dimensions_of_bonding": 3, "is_polar": false, "nearest_neighbours_Å": {"Ag–O": 2.0, "Gd–O": 2.25}, "neighbours": {"Ag": "4 O (2 at 2.00 and 2 at 2.02 Å) [AgO₄ square, angles 87 to 93°]", "Gd1": "6 O (4 at 2.32 and 2 at 2.33 Å)", "Gd2": "7 O at 2.25 to 2.55 Å", "O1": "1 Ag at 2.00 Å and 3 Gd (1 at 2.32, 1 at 2.35 and 1 at 2.37 Å)", "O2": "1 Ag at 2.02 Å and 3 Gd (1 at 2.37, 1 at 2.38 and 1 at 2.55 Å)", "O3": "4 Gd at 2.25 to 2.34 Å"}, "shortest_distances_of_other_pairs_Å": {"Ag–Gd": 3.22, "Gd–Gd": 3.6, "Ag–Ag": 3.65}, "lowest_mixture_of_other_formulas": [{"formula": "Gd2O3", "space_group": "Ia-3", "share_of_atoms": 0.5, "formation_energy_eV_per_atom": -3.722, "structure_is_from": "the Materials Project"}, {"formula": "GdAg2O4", "space_group": "C2/c", "share_of_atoms": 0.35, "formation_energy_eV_per_atom": -1.468, "structure_is_by_analogy": true}, {"formula": "GdO2", "space_group": "C2/m", "share_of_atoms": 0.15, "formation_energy_eV_per_atom": -3.124, "structure_is_by_analogy": true}], "energy_above_that_mixture_meV_per_atom": -13}, "structure": {"cell": {"a": 3.647, "b": 5.594, "c": 7.064, "alpha": 90.5, "beta": 102.93, "gamma": 91.21}, "sites": [["Ag", "1a", 0, 0, 0], ["Gd", "1b", 0, 0, 0.5], ["Gd", "2i", 0.3876, 0.4698, 0.234], ["O", "2i", 0.1293, 0.7973, 0.7916], ["O", "2i", 0.1611, 0.3064, 0.8884], ["O", "2i", 0.4802, 0.7435, 0.4754]], "relaxed_in": "r²SCAN", "before_relaxation": {"source": "a guess, made by putting other elements into another crystal's structure, and relaxing or resizing it with learned potentials", "space_group": "P-1", "cell": {"a": 3.651, "b": 5.584, "c": 7.066, "alpha": 90.41, "beta": 102.78, "gamma": 91.2}, "sites": [["Ag", "1a", 0, 0, 0], ["Gd", "1b", 0, 0, 0.5], ["Gd", "2i", 0.3888, 0.4708, 0.2344], ["O", "2i", 0.1261, 0.7968, 0.791], ["O", "2i", 0.1606, 0.3068, 0.8876], ["O", "2i", 0.4795, 0.7434, 0.4755]]}}, "notes_on_the_results": {"notes": ["Through its 4 O, Ag shares edges with 2 Gd, and corners with 8 Gd. Through its 6 O, Gd1 shares edges with 6 Gd, and corners with 2 Ag and 4 Gd (Gd–O–Gd 116 to 120°). Through its 7 O, Gd2 shares edges with 1 Ag and 7 Gd, and corners with 3 Ag and 2 Gd.", "The relaxed crystal is itself among the listed phases, one built by analogy with a form of Gd₃AuO₆."]}, "run_times": {"relaxation_and_ground_state": ["The learned potential PET-OMat, first guess at the structure, which DFT may not use (10 atoms): 10 s on 4 vCPUs (AMD EPYC).", "r²SCAN single point (10 atoms, 72 k-points, spin-polarised): 25 s on 4 vCPUs (Intel Xeon).", "r²SCAN single point, 23 runs (spin-polarised): from 6 s (10 atoms, 128 k-points, light settings) to 30 s (10 atoms, 288 k-points) on 16 vCPUs, summing to 5.5 min.", "r²SCAN relaxation (10 atoms, 128 k-points, spin-polarised, 6 steps): 11 s on 16 vCPUs (AMD EPYC).", "r²SCAN single point with band energies, 3 runs (20 atoms, 150 k-points, spin-polarised): from 14 s (bands at 15 k-points) to 54 s (bands at 102 k-points) on 16 vCPUs (AMD EPYC), summing to 86 s.", "Together these used 1.9 vCPU-hours."]}}